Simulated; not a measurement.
{"property": "adsorption energy beyond DFT", "adsorbate": "Hf(NMe2)4", "adsorbate_name": "tetrakis(dimethylamido)hafnium", "adsorbate_formula": "C8H24HfN4", "surface": "bare monoclinic HfO₂(001)", "series": ["Adsorption of compounds of Hf on bare monoclinic HfO₂(001), changing the ligands", "Adsorption of the compounds M(NMe2)4 on bare monoclinic HfO₂(001), changing the central atom M", "Adsorption of Hf(NMe2)4 on bare HfO₂, changing its form and face", "Adsorption of Hf(NMe2)4 on monoclinic HfO₂(001), changing how the surface is ended"], "definition": "The energy of the slab with one adsorbate, less those of the relaxed clean slab and the free adsorbate, so that a negative one means binding. It has no zero-point, thermal or spin–orbit term.", "slab": "The slab was cut from the bulk crystal, with 4 trilayers, of which the lowest is held. Its back is bare and relaxed. Its cell has 64 O and 32 Hf, and one adsorbate on one side, which is 0.95 per nm².", "structures": "A value beyond DFT is from single points on r²SCAN+rVV10's lattice and structures, and not at its own minimum. The structure with the adsorbate is the lowest found in which it stays whole, from poses that learned potentials proposed. 2 of its N are each bonded to 1 Hf of the surface; its Hf is bonded to 2 O of the surface.", "methods": {"RPA": "Exact exchange and the RPA's correlation on PBEsol's orbitals, with PAW, cutoffs of 570 eV for the orbitals and 200 eV for the response, and the DFT code's own corrections for that cutoff and for the mesh. It takes the whole slab, without spin, in a cell 26 Å high, with the Γ point, and the free adsorbate in a box. rSE adds renormalised single excitations.", "the functionals": "Plane-wave PAW DFT, with a dipole correction and Gaussian smearing of 0.01 eV, extrapolated to none. r²SCAN+rVV10 relaxed the slabs at a cutoff of 570 eV with the Γ point. rev-vdW-DF2, RPBE-D3, HSE06-D3 and ωB97M-V are self-consistent single points on those structures, at 510 eV (570 for ωB97M-V). D3 is the dftd3 library's, with zero damping for RPBE and Becke–Johnson damping for HSE06. The free adsorbate is in a box, at Γ, relaxed from a conformer that the learned potential OrbMol chose. The DFT code's cutoffs are the middle of a smooth edge, and its single points have its search for lower electronic states. The slab's runs have no spin, and that with the adsorbate was tested for a magnetic state."}, "known_errors": {"beyond DFT": "This sort of face and adsorbate is unchecked against measurements. Against 13 measured energies of small molecules on bare TiO₂, RPA+rSE erred by 0.23 eV (29%) on average, nearly all by binding too strongly, which missed our marks; RPA erred by 0.06 eV (8%) on average, which met our marks; r²SCAN+rVV10 erred by 0.14 eV (18%) in the same cases. rSE can overshoot in bonds to a metal with an empty d shell. In 76 adsorptions on covalent faces, mostly weak ones (with a median of 0.4 eV), correcting a cluster to CCSD(T) moved RPA+rSE by 0.03 eV (6%) on average, and the RPA alone lay 0.09 eV (17%) from the result. In tests of convergence alone, a finer mesh or a higher response cutoff moved the RPA by 0.01 eV (1%) on average.", "the functionals": "Against 25 measured energies of small molecules on bare MgO, TiO₂ and ZnO, r²SCAN+rVV10 passed our check. It missed them by 0.12 eV on average (20% of their mean), always binding too strongly, and changes between like cases by 0.08 eV (23%). The other methods' errors in the energies were 9% in rev-vdW-DF2, 17% in RPBE-D3, 24% in HSE06-D3 and 19% in ωB97M-V. None of those adsorbates had Hf, so this case counts as unchecked. In 76 adsorptions of molecules on silicon and, less often, its oxide and nitride, mostly weak ones, the mean differences from our values corrected to CCSD(T) were 8% (0.05 eV) for r²SCAN+rVV10, 10% for rev-vdW-DF2, 12% for ωB97M-V, 15% for RPBE-D3 and 17% for HSE06-D3. In 70 random cases, two searches that were at least as thorough as this one differed by over 0.05 eV in five (by up to 1.2 eV, or about 50%), and in a sixth only one of them found a minimum with the molecule whole. So a lower structure is missed in a few per cent or more. In 25 cases, 1.3 to 2 times the area moved the energy by 0.02 eV on average (1%), and 0.19 at most. In 27 cases on nine crystalline faces, a slab half as thick again moved it by 0.01 eV on average (1%) and 0.08 at most, but on rutile TiO₂(110) the thickness moved it by up to 0.3 eV (12%)."}, "notes": ["Relaxed again without the adsorbate, the slab ended 0.36 eV below its first form in r²SCAN+rVV10, and the energies count from that lower one. The search was then made again on the lowered slab, and its counts are of that second one."], "doubts": ["Some of these results are doubtful; see the notes after them."], "adsorption_energy_eV": {"RPA+rSE": -5.36, "RPA": -4.91, "r²SCAN+rVV10": -5.08, "rev-vdW-DF2": -4.35, "RPBE-D3": -4.27, "HSE06-D3": -5.2, "ωB97M-V": -5.52}, "agreement": "All the methods agree on the sign.", "parts_of_RPA+rSE_eV": {"without_correlation": -2.07, "RPA_correlation": -2.84, "single_excitations": -0.45}, "structure": {"about": "In Å, from the slab's nearest atom, with z along the outward normal.", "cell_ang": [[10.179, 0.0, 0.0], [0.0, 10.368, 0.0], [0.0, 0.0, 34.0]], "adsorbate": ["Hf -1.83 -0.01 2.52", "C -1.43 3.09 3.27", "N -1.92 1.76 3.58", "C -2.60 1.83 4.86", "H -2.25 3.81 3.17", "H -0.76 3.45 4.07", "H -0.86 3.11 2.34", "H -1.92 2.20 5.65", "H -2.96 0.85 5.18", "H -3.46 2.51 4.82", "C -4.27 -1.87 2.25", "N -4.07 -0.41 2.05", "C -4.84 0.23 3.15", "H -3.81 -2.45 1.44", "H -3.83 -2.20 3.19", "H -5.33 -2.12 2.27", "H -4.48 -0.14 4.12", "H -5.90 -0.02 3.08", "H -4.73 1.31 3.11", "C 1.28 0.86 2.70", "N 0.54 -0.24 2.06", "C 1.06 -1.53 2.55", "H 0.91 1.83 2.35", "H 2.34 0.79 2.46", "H 1.16 0.82 3.79", "H 0.51 -2.36 2.10", "H 2.12 -1.62 2.31", "H 0.94 -1.60 3.63", "C -1.05 -0.97 5.41", "N -1.57 -1.31 4.10", "C -1.59 -2.76 3.96", "H -0.87 0.10 5.50", "H -1.74 -1.27 6.21", "H -0.10 -1.48 5.60", "H -1.81 -3.07 2.94", "H -0.62 -3.19 4.22", "H -2.34 -3.22 4.62"], "nearest_atoms_of_the_slab": ["Hf 0.00 0.00 0.00", "O -1.62 -1.27 0.76", "O -1.24 1.35 0.88", "O 3.44 -1.15 0.59", "Hf -5.19 0.07 0.15", "O 4.12 1.64 0.88", "O -0.69 -4.21 0.78", "O -5.81 -4.17 0.75", "O -3.33 -3.83 -0.78", "O -3.24 3.88 0.60", "O 1.86 3.88 0.64", "Hf -1.58 -2.87 -0.42", "Hf -2.21 2.56 -0.39", "Hf -6.68 -2.80 -0.47", "O 1.43 1.28 -0.73", "O -5.18 -1.55 -1.40", "O -3.67 1.25 -0.80", "Hf -4.58 -5.28 -0.24", "Hf 2.94 2.58 -0.36", "O 1.77 -3.84 -0.81", "Hf 0.55 5.06 -0.24", "O -0.07 -1.61 -1.30", "O -0.53 3.61 -1.27", "O -2.51 -1.90 -2.17"]}, "notes_on_the_results": {"doubts": ["It counts as whole, but has 1 Hf–N bond stretched by over 18%, and so has gone part of the way to a reaction.", "The clean slab wasn't at its lowest form, and may have lower ones still."]}, "run_times": ["the RPA on PBEsol's orbitals, in the DFT code, 2 runs (96 to 133 atoms): 52 to 59 s each on one H200.", "the RPA on PBEsol's orbitals, for the free adsorbate, in the DFT code (37 atoms): 140 s on one H200."]}